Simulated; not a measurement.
{"formula": "PmTb3S6", "space_group": "P2_1/m", "property": "effective masses", "method": {"name": "r²SCAN without spin–orbit coupling or phonons, as the bare bands' conductivity masses, averaged over each edge's carriers at 300 K", "program": "Our DFT code and BoltzTraP2 26.3.1", "known_error": "We have no test with 4f electrons in the core, and in our tests against HSE06 with spin–orbit coupling, r²SCAN's mean masses were 8% off for the electrons of 12 semiconductors and 13% off for the holes of nine, which were mostly too light."}, "notes": ["A carrier's mass is the harmonic mean over directions.", "The distance to the next band is the least at one k-point, among the states within 0.1 eV of the edge.", "Real 4f levels, which are left out, can lie within the gap, and then take the place of a band edge.", "The remaining notes are on the crystal's structure and ground state.", "Pm and Tb are calculated as trivalent, with their 4f electrons held in the core, so those moments and levels are left out. Their PAW files are pslibrary's, regenerated with an added f projector that was set by agreement with VASP.", "The gap in r²SCAN is typically 20 to 30% too narrow, by our tests."], "values": {"electron_mass_mₑ": 0.75, "electron_masses_by_direction_mₑ": {"along b": 0.43, "at 2° from the normal to the ab plane": 0.93, "at 2° from a": 1.8}, "electron_density_of_states_mass_mₑ": 0.88, "effective_density_of_conduction_states_at_300_K_per_cm3": 2.1e+19, "conduction_bottom_at": "Γ", "distance_to_the_next_conduction_band_eV": 0.58, "hole_mass_mₑ": 0.75, "hole_masses_by_direction_mₑ": {"at 2° from [10−1]": 0.35, "along b": 1.5, "at 4° from [101]": 2.0}, "hole_density_of_states_mass_mₑ": 1.0, "effective_density_of_valence_states_at_300_K_per_cm3": 2.6e+19, "valence_top_at": "Γ", "distance_to_the_next_valence_band_eV": 0.35}, "structure": {"cell": {"a": 11.089, "b": 3.99, "c": 11.371, "beta": 108.64}, "sites": [["Pm", "2e", 0.0471, 0.25, 0.1926], ["Tb", "2e", 0.1614, 0.25, 0.5853], ["Tb", "2e", 0.4372, 0.25, 0.3318], ["Tb", "2e", 0.6812, 0.25, 0.0031], ["S", "2e", 0.1149, 0.25, 0.9626], ["S", "2e", 0.3968, 0.25, 0.5609], ["S", "2e", 0.4777, 0.25, 0.1118], ["S", "2e", 0.7398, 0.25, 0.7744], ["S", "2e", 0.8063, 0.25, 0.2513], ["S", "2e", 0.918, 0.25, 0.5962]], "relaxed_in": "r²SCAN", "starting_structure": "a calculated one from the Alexandria database"}, "ground_state": {"method": "r²SCAN", "program": "our DFT code", "energy_above_hull_meV_per_atom": 0, "magnetic_order_without_4f_moments": "none"}, "run_times": {"this_property": ["Our DFT code, r²SCAN single point with band energies, 6 runs (20 atoms, 20 k-points): from 14 s (bands at 39 k-points) to 55 s (bands at 320 k-points) on 16 vCPUs, summing to 3.5 min.", "BoltzTraP2, band interpolation and Boltzmann transport (20 atoms, 4 bands, 574 irreducible k-points): 13 s on 4 vCPUs (Intel Xeon).", "Together these used 57 vCPU-minutes."]}}